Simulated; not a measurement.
{"material": "amorphous SiO₂/largely crystalline HfO₂ with an oxide layer of 50% Ge and 50% Li, at 3.6×10¹⁴ cations/cm²", "family": "thinner and thicker dipole layers between amorphous silica and largely crystalline hafnia", "design": {"dopant": "Li", "codopant": "Ge", "share": 50, "cations": 4}, "added_cations_1e14_per_cm2": {"Ge": 1.81, "Li": 1.81}, "method": "Learned potentials made this structure. NEP89 quenched the two films, and PET-MAD relaxed them, and then, with every mass set to 25 u, melted the middle of the stack at 5000 K, held it at 3200 K for 4.5 ps, cooled it to 1400 K in 9 ps and then to 100 K, and relaxed it. r²SCAN at 500 eV (PAW, Γ point, dipole correction) then relaxed it for up to 12 steps, towards 0.12 eV/Å. Atoms tagged 0 stayed where the potentials put them, and those tagged 2 moved as one body. The undoped stacks' and crystalline oxides' values were calculated beforehand in the DFT code, with the same PAW files. A threshold shift is the vacuum step of a blank, which is the same stack with a layer of HfO₂, less this stack's. The blank's layer has as many cations as this one. What HSE06 adds to the blank is taken from a blank with eight. No cell was tested for whether bonds still join the silica to the hafnia.", "check_against_measurements": "At this dose the method failed its check. With La, Al and Y, mean shifts from the blank were 0.165 V off, where predicting no shift gives 0.166, though the three came out in the measured order. From the stack with no layer, which wasn't the check's zero, they were 0.05 V off. The measured values were interpolated or scaled from other doses, and the other elements and quantities are unchecked at this one. No measured shift was compared for Ge. No measured shift was compared for Li.", "limits": "There is no silicon channel, gate metal or fixed charge, and the layer was put at the interface by hand. The potentials have no explicit long-range electrostatics. PET-MAD's energies favour large dipoles more than r²SCAN's do, so it probably exaggerates differences between layers. The slab's free faces can set its gap. The melt's height is fixed by an assumed volume for each oxide, which the added thickness mostly repeats.", "note": "This is one small glass. Its step scatters from glass to glass by 0.6 to 1.2 V, depending on the layer, so only the mean of many is a prediction. A state's shares are as the DFT code divides it among the atoms, and another division would give other shares.", "zero_of_the_shifts": "The blank only adds HfO₂ to HfO₂, which should shift nothing, yet its vacuum step lies 0.21 ± 0.05 V from that of the stack with no layer, for an unknown cause. So the zero of these shifts is unsure by about that much, and those from the blank were mostly more negative than the measured ones.", "threshold_shift_of_all_cells_V": {"mean": -0.476, "standard_error": 0.076, "cells": 126, "mean_from_the_stack_with_no_layer": -0.257}, "r2SCAN": {"vacuum_step_hafnia_less_silica_eV": 0.096, "slab_gap_eV": 3.152, "highest_filled_state_shares": {"O": 0.95, "Si": 0.0, "Hf": 0.05, "Li": 0.0, "Ge": 0.0}, "lowest_empty_state_shares": {"O": 0.61, "Si": 0.19, "Hf": 0.01, "Li": 0.01, "Ge": 0.17}, "threshold_shift_V": -1.734, "largest_force_left_eV_per_angstrom": 0.119, "dopants": {"Ge": {"effective_coordination_number": 3.94, "oxygen_bond_angstrom": 1.759, "share_of_its_oxygens_on_Si": 0.75, "share_of_its_oxygens_on_Hf": 0.25}, "Li": {"effective_coordination_number": 2.93, "oxygen_bond_angstrom": 1.93, "share_of_its_oxygens_on_Si": 0.57, "share_of_its_oxygens_on_Hf": 0.57}}, "Si_O_Si_bridges": 41, "oxygens_on_one_Si": 14, "O_O_bonds": 0}, "HSE06_on_that_structure": {"vacuum_step_hafnia_less_silica_eV": -0.002, "slab_gap_eV": 4.259}, "structure_from_the_learned_potentials": {"cell_angstrom": [10.5, 10.5, 27.0], "elements": "O O Si O Si O Si O O O O Si O Si O O Si O O O O O O Si O O O O Si O O O Si Si Si O O Si O O Si O Si O O Si Si O O Si O Si Si O Si Si O O O O O O O O O O O Si O O Si Si O O Hf Hf O O O Hf Hf O O O O Hf Hf O Hf O Hf Hf O O O O O O O Hf Hf O O O O O O O O O Hf Hf O O O Hf Hf O O Hf O Hf O O O O Hf O Hf Hf O Hf Hf O O O O O Hf O Hf O O O O Li O Ge Ge O O Li O", "tags": "000011001110110101010000001100001000010110110011101011110100011001001010111221221112122122212111212211112111122112121222212221112221122212121221111111111", "positions_angstrom": [[2.664, 7.051, 7.23], [5.564, 3.476, 7.701], [6.219, 0.589, 6.731], [2.446, 10.055, 8.641], [4.375, 4.511, 11.525], [8.267, 1.785, 10.194], [6.163, 3.412, 6.2], [1.375, 8.033, 5.197], [6.425, 0.643, 11.598], [6.699, 6.812, 9.803], [9.748, 7.897, 11.776], [8.824, 4.387, 7.018], [5.007, 6.035, 11.52], [4.576, 3.557, 14.452], [7.292, 1.156, 7.843], [3.479, 9.607, 15.964], [5.41, 6.345, 5.707], [3.967, 7.176, 9.512], [6.736, 7.254, 5.398], [9.998, 0.166, 9.114], [0.376, 8.959, 7.448], [8.032, 5.595, 7.698], [9.531, 3.603, 8.259], [0.558, 3.048, 8.281], [3.46, 4.846, 8.279], [6.916, 9.828, 5.996], [5.053, 4.061, 12.953], [4.933, 9.894, 13.278], [0.179, 8.973, 5.85], [4.008, 6.889, 5.013], [3.392, 2.081, 8.301], [5.607, 4.732, 5.383], [2.397, 8.759, 14.983], [7.649, 8.38, 6.188], [3.836, 6.4, 8.157], [9.908, 4.815, 5.878], [5.872, 1.86, 5.734], [7.879, 1.341, 11.706], [5.21, 6.528, 7.306], [0.876, 8.568, 9.959], [1.246, 4.454, 11.044], [7.77, 8.082, 7.799], [5.265, 7.233, 10.462], [9.322, 6.87, 9.483], [9.162, 8.438, 5.551], [3.307, 0.58, 7.679], [7.909, 6.81, 8.734], [9.056, 0.219, 12.165], [7.887, 9.667, 9.885], [0.934, 4.253, 5.772], [2.763, 4.466, 11.616], [4.21, 3.451, 8.565], [8.359, 0.569, 9.095], [6.016, 2.883, 15.103], [0.816, 9.683, 8.793], [5.86, 9.686, 12.036], [0.987, 2.714, 5.151], [4.701, 3.632, 10.167], [1.383, 4.032, 7.302], [1.86, 5.415, 5.139], [4.829, 0.07, 7.427], [1.096, 3.344, 9.806], [10.096, 3.41, 18.305], [2.594, 0.757, 6.224], [7.766, 3.491, 6.219], [0.236, 4.193, 12.254], [0.278, 0.039, 5.343], [2.464, 6.873, 5.61], [7.182, 8.732, 12.403], [0.528, 1.597, 7.532], [0.032, 7.283, 10.445], [1.073, 1.298, 6.002], [9.009, 2.324, 15.328], [1.14, 8.326, 15.9], [7.33, 7.086, 16.515], [2.391, 8.646, 21.566], [0.92, 8.649, 20.173], [3.696, 1.693, 16.66], [8.891, 8.657, 19.966], [2.393, 1.644, 21.566], [5.271, 8.844, 14.942], [0.993, 1.59, 16.637], [6.157, 5.516, 17.263], [1.245, 10.398, 21.987], [7.885, 2.481, 12.805], [2.392, 5.142, 21.564], [10.308, 3.396, 20.451], [2.437, 6.21, 17.248], [7.645, 5.148, 21.55], [3.69, 6.895, 21.936], [5.055, 6.897, 20.461], [2.425, 1.589, 18.168], [3.688, 10.396, 21.941], [5.25, 3.395, 18.353], [5.715, 8.302, 16.869], [0.82, 1.989, 13.929], [8.892, 1.647, 19.968], [3.564, 2.372, 14.096], [0.923, 5.145, 20.168], [5.052, 10.396, 20.463], [4.048, 5.079, 17.612], [3.506, 7.769, 14.397], [8.604, 5.464, 17.089], [8.815, 8.389, 16.702], [3.637, 8.65, 19.98], [5.177, 8.781, 10.888], [9.992, 0.03, 18.242], [2.318, 3.704, 18.032], [6.114, 0.149, 15.707], [6.167, 8.648, 20.167], [5.056, 3.396, 20.46], [7.458, 4.393, 18.216], [7.54, 2.422, 17.508], [6.169, 1.645, 20.174], [0.068, 6.865, 18.355], [10.31, 6.897, 20.449], [9.512, 1.779, 17.38], [8.942, 6.9, 21.919], [6.499, 10.395, 21.985], [7.644, 8.648, 21.552], [8.895, 5.149, 19.965], [3.937, 8.796, 17.902], [1.245, 3.397, 21.987], [8.94, 10.4, 21.929], [3.641, 1.644, 19.98], [8.348, 4.598, 14.178], [5.694, 1.428, 17.056], [4.134, 4.563, 15.598], [7.646, 1.646, 21.556], [10.307, 10.4, 20.453], [3.689, 3.392, 21.936], [0.859, 5.103, 17.488], [2.289, 1.236, 15.029], [6.169, 5.148, 20.166], [6.5, 3.4, 21.981], [1.247, 6.894, 21.982], [4.52, 6.926, 18.489], [8.94, 3.398, 21.922], [0.041, 8.663, 17.511], [3.641, 5.143, 19.98], [10.337, 3.701, 14.135], [0.923, 1.648, 20.171], [6.501, 6.899, 21.98], [5.034, 10.47, 18.349], [1.829, 10.003, 14.058], [7.222, 6.042, 13.484], [0.98, 6.005, 10.576], [7.626, 3.041, 14.466], [8.574, 9.151, 11.461], [2.227, 10.067, 18.183], [0.656, 4.645, 15.571], [0.323, 0.36, 13.118], [6.666, 7.322, 14.689]]}, "structure_after_r2SCAN": {"cell_angstrom": [10.5, 10.5, 27.0], "elements": "O O Si O Si O Si O O O O Si O Si O O Si O O O O O O Si O O O O Si O O O Si Si Si O O Si O O Si O Si O O Si Si O O Si O Si Si O Si Si O O O O O O O O O O O Si O O Si Si O O Hf Hf O O O Hf Hf O O O O Hf Hf O Hf O Hf Hf O O O O O O O Hf Hf O O O O O O O O O Hf Hf O O O Hf Hf O O Hf O Hf O O O O Hf O Hf Hf O Hf Hf O O O O O Hf O Hf O O O O Li O Ge Ge O O Li O", "tags": "000011001110110101010000001100001000010110110011101011110100011001001010111221221112122122212111212211112111122112121222212221112221122212121221111111111", "positions_angstrom": [[2.664, 7.051, 7.23], [5.564, 3.476, 7.701], [6.219, 0.589, 6.731], [2.446, 10.055, 8.641], [4.244, 4.397, 11.545], [8.13, 1.702, 10.247], [6.163, 3.412, 6.2], [1.375, 8.033, 5.197], [6.336, 0.5, 11.76], [6.684, 6.709, 9.795], [9.754, 7.891, 11.774], [8.824, 4.387, 7.018], [5.016, 5.874, 11.559], [4.192, 3.186, 14.402], [7.292, 1.156, 7.843], [3.01, 8.982, 16.045], [5.41, 6.345, 5.707], [3.963, 7.082, 9.559], [6.736, 7.254, 5.398], [9.966, 0.152, 9.121], [0.376, 8.959, 7.448], [8.032, 5.595, 7.698], [9.531, 3.603, 8.259], [0.558, 3.048, 8.281], [3.46, 4.846, 8.279], [6.916, 9.828, 5.996], [4.811, 3.872, 12.996], [4.767, 9.572, 13.303], [0.179, 8.973, 5.85], [4.008, 6.889, 5.013], [3.392, 2.081, 8.301], [5.607, 4.732, 5.383], [1.876, 8.43, 14.956], [7.649, 8.38, 6.188], [3.836, 6.4, 8.157], [9.908, 4.815, 5.878], [5.872, 1.86, 5.734], [7.778, 1.23, 11.763], [5.21, 6.528, 7.306], [0.885, 8.54, 9.942], [1.121, 4.41, 11.07], [7.77, 8.082, 7.799], [5.268, 7.102, 10.507], [9.305, 6.897, 9.478], [9.162, 8.438, 5.551], [3.307, 0.58, 7.679], [7.898, 6.803, 8.737], [8.961, 0.122, 12.162], [7.843, 9.604, 9.892], [0.934, 4.253, 5.772], [2.644, 4.416, 11.622], [4.21, 3.451, 8.565], [8.316, 0.518, 9.131], [5.575, 2.418, 15.016], [0.806, 9.677, 8.805], [5.81, 9.506, 12.154], [0.987, 2.714, 5.151], [4.63, 3.567, 10.179], [1.383, 4.032, 7.302], [1.86, 5.415, 5.139], [4.829, 0.07, 7.427], [1.052, 3.306, 9.814], [9.548, 2.899, 18.308], [2.594, 0.757, 6.224], [7.766, 3.491, 6.219], [0.053, 4.131, 12.226], [0.278, 0.039, 5.343], [2.464, 6.873, 5.61], [7.165, 8.6, 12.485], [0.528, 1.597, 7.532], [0.021, 7.273, 10.453], [1.073, 1.298, 6.002], [8.56, 1.995, 15.363], [0.569, 7.964, 15.778], [6.796, 6.503, 16.35], [1.814, 8.122, 21.566], [0.343, 8.125, 20.173], [3.15, 1.204, 16.637], [8.314, 8.133, 19.966], [1.815, 1.12, 21.566], [4.74, 8.408, 14.927], [0.454, 1.147, 16.623], [5.659, 4.984, 17.226], [0.668, 9.873, 21.987], [7.825, 2.388, 12.858], [1.814, 4.618, 21.564], [9.731, 2.871, 20.45], [1.902, 5.719, 17.192], [7.068, 4.624, 21.55], [3.112, 6.371, 21.936], [4.477, 6.372, 20.46], [1.864, 1.043, 18.165], [3.111, 9.871, 21.941], [4.668, 2.875, 18.346], [5.239, 7.738, 16.82], [0.339, 1.814, 13.844], [8.314, 1.122, 19.968], [3.161, 2.055, 13.956], [0.346, 4.621, 20.167], [4.475, 9.872, 20.463], [3.498, 4.567, 17.597], [2.925, 7.529, 14.142], [8.126, 4.942, 17.108], [8.277, 7.807, 16.604], [3.06, 8.126, 19.98], [5.217, 8.643, 10.92], [9.435, -0.49, 18.191], [1.773, 3.22, 17.977], [5.578, -0.328, 15.783], [5.59, 8.124, 20.167], [4.478, 2.871, 20.46], [6.961, 3.909, 18.221], [7.0, 1.944, 17.492], [5.592, 1.12, 20.174], [-0.448, 6.39, 18.337], [9.733, 6.373, 20.449], [8.975, 1.294, 17.358], [8.365, 6.376, 21.918], [5.922, 9.87, 21.985], [7.067, 8.124, 21.552], [8.318, 4.624, 19.965], [3.457, 8.246, 17.908], [0.667, 2.872, 21.987], [8.363, 9.875, 21.929], [3.064, 1.119, 19.98], [7.776, 4.394, 14.311], [5.15, 0.937, 17.121], [3.683, 4.136, 15.563], [7.069, 1.121, 21.556], [9.729, 9.875, 20.453], [3.112, 2.868, 21.936], [0.312, 4.623, 17.478], [1.768, 1.096, 15.0], [5.592, 4.624, 20.166], [5.923, 2.876, 21.981], [0.67, 6.37, 21.982], [4.009, 6.38, 18.477], [8.362, 2.874, 21.921], [-0.529, 8.161, 17.434], [3.064, 4.618, 19.98], [9.822, 3.496, 13.985], [0.346, 1.124, 20.171], [5.924, 6.374, 21.98], [4.499, 9.952, 18.359], [1.429, 9.825, 14.161], [6.335, 5.504, 13.361], [0.911, 5.958, 10.575], [7.21, 2.765, 14.558], [8.491, 9.054, 11.479], [1.702, 9.559, 18.169], [0.116, 4.241, 15.529], [0.067, 0.117, 13.104], [6.069, 6.878, 14.545]]}, "run_times": ["melt and quench of 2 cells with the learned potential PET-MAD, 64 runs (153 atoms): 1,897 to 5,195 s each on 4 vCPUs (AMD EPYC, Intel Xeon).", "r²SCAN relaxation, 127 runs (153 atoms): 91 to 842 s each on 16 vCPUs (AMD EPYC, Intel Xeon).", "HSE06 single point, 4 runs (153 atoms): 380 to 517 s each on 16 vCPUs (AMD EPYC)."]}